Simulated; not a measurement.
{"formula": "BaAg2RuF8", "space_group": "P2/m", "property": "dielectric response", "method": {"name": "r²SCAN finite displacements for the vibrations and the Born charges, by forces and Berry phases, and HSE06 perturbation theory for the electronic permittivity, at 0 K, in its magnetic order", "program": "dft", "known_error": "In our tests of this method on magnetic insulators in which HSE06 gave a value, most of them with a U, the electronic permittivity was typically 5% from the measured one (12 crystals, whose mean errors reached 10%), and the static one typically 7% (15, many measured at room temperature, whose mean errors reached 21%), but no tested crystal had a moment on a 4d or 5d metal."}, "notes": ["Perturbation theory here doesn't take r²SCAN with spin, so the electronic permittivity is HSE06's, on the same structure.", "The indices and the reflectance, at normal incidence, hold well below the gap and above the vibrations, and the polarisability is by Clausius and Mossotti's relation. A single permittivity is a mean over directions, and the single index and the reflectance follow from the mean electronic permittivity. The principal indices are listed lowest first, and the birefringence is their spread.", "Tensors have x along a and y in the plane of a and b, and a Born tensor is that of the atom at its site's listed position, with a row for each direction of the field. An element's sites are numbered in the structure's order.", "The listed frequencies are harmonic, at Γ and transverse, with each degenerate set given once. Stability away from Γ wasn't calculated.", "The remaining notes are on the crystal's structure and ground state.", "r²SCAN can choose the wrong magnetic order, or give one to a crystal that really has none."], "caution": "Some of these results are doubtful; see the notes after them.", "values": {"static_permittivity": 8.18, "electronic_permittivity": 2.72, "ionic_permittivity": 5.46, "refractive_index": 1.65, "principal_refractive_indices": [1.616, 1.649, 1.681], "birefringence": 0.064, "reflectance_below_the_gap": 0.06, "electronic_polarisability_Å3_per_formula_unit": 16.4, "static_permittivity_tensor": [[10.0, 0, 2.3], [0, 6.67, 0], [2.3, 0, 7.82]], "electronic_permittivity_tensor": [[2.67, 0, 0.09], [0, 2.72, 0], [0.09, 0, 2.77]], "born_charges_e": [{"site": "Ag", "mean": 1.33, "tensor": [[1.03, 0, -0.15], [0, 1.55, 0], [-0.26, 0, 1.42]]}, {"site": "Ba", "mean": 2.76, "tensor": [[3.0, 0, 0.08], [0, 3.09, 0], [0.11, 0, 2.19]]}, {"site": "Ru", "mean": 3.97, "tensor": [[4.0, 0, 0.71], [0, 3.82, 0], [1.08, 0, 4.08]]}, {"site": "F1", "mean": -1.35, "tensor": [[-1.33, 0, 0.01], [0, -1.54, 0], [0.06, 0, -1.19]]}, {"site": "F2", "mean": -1.11, "tensor": [[-1.54, 0, -0.89], [0, -0.52, 0], [-0.87, 0, -1.28]]}, {"site": "F3", "mean": -1.11, "tensor": [[-0.83, -0.38, 0.32], [-0.25, -1.47, 0.41], [0.24, 0.61, -1.04]]}], "infrared_active_frequencies_cm-1": [44, 61, 84, 85, 114, 140, 170, 181, 190, 205, 253, 272, 276, 285, 309, 506, 540, 571], "permittivity_that_each_adds": [1.74, 0.32, 0.01, 0.36, 0.02, 0.57, 0.72, 0.02, 0.05, 0.5, 0.46, 0.04, 0.03, 0.05, 0.07, 0.17, 0.13, 0.21], "other_optical_frequencies_cm-1": [43, 72, 90, 98, 122, 166, 192, 200, 224, 243, 266, 337, 465, 466, 571], "highest_polar_longitudinal_frequency_cm-1": 637}, "structure": {"cell": {"a": 4.468, "b": 7.69, "c": 5.519, "beta": 95.63}, "sites": [["Ag", "2i", 0, 0.253, 0], ["Ba", "1g", 0.5, 0, 0.5], ["Ru", "1h", 0.5, 0.5, 0.5], ["F", "2m", 0.0216, 0, 0.7555], ["F", "2n", 0.1402, 0.5, 0.2875], ["F", "4o", 0.3828, 0.3112, 0.7094]], "relaxed_in": "r²SCAN", "starting_structure": "a calculated one from the Alexandria database"}, "ground_state": {"method": "r²SCAN", "program": "dft", "energy_above_hull_meV_per_atom": 63, "magnetic_order": "antiferromagnetic", "kind_of_order_is_decided_in_this_method": false}, "notes_on_the_results": {"notes": ["Those differ slightly, which adds to the error of any difference between the runs, and can by itself fail a check.", "Of the 5.46 that the ions add to the mean permittivity, 1.74 comes from the vibration at 44 cm⁻¹ (kinetic energy 42% F, 29% Ba and 24% Ru), 0.72 from that at 170 cm⁻¹ (81% F and 13% Ag) and 0.57 from that at 140 cm⁻¹ (41% Ba, 30% F and 25% Ru). The polar vibrations' mean frequency, weighted by what each adds and taken over inverse squares, is 70 cm⁻¹.", "The lowest optical vibration's kinetic energy is 98% Ag, and the highest one's 100% F.", "Where the gap without exact exchange is narrow or closed, as it is here, HSE06's electronic permittivity can be far off.", "The structure's symmetry forbids piezoelectricity.", "For comparison, the crystal was relaxed again and calculated wholly in PBEsol, with a U of 3.5 eV on Ru. Its volume there is 0.2% smaller. Its gap on the k-mesh is then 1.03 eV. That gives a mean electronic permittivity of 3.59 and a static one of 10.1, with the lowest vibration at 38 cm⁻¹. That relaxation, and any run in PBEsol with phonons or Berry phases, count in this record's times, but not in its values.", "The remaining notes are on the crystal's structure and ground state.", "The magnetic order is undecided, since the lowest states are too close to rank with confidence.", "The gap depends on the order: in r²SCAN and on the same k-points, another state, with a net moment of 2.0 μB per formula unit, has a gap that is 0.18 eV narrower.", "Without a U, the gap in r²SCAN of a compound with moments on an open d shell can be several times too narrow.", "The ground state leaves out spin–orbit coupling, which is strong on Ru, and can change or remove the moments, and with them the order and any gap."]}, "run_times": {"this_property": ["r²SCAN finite-difference Γ-point phonons with their ground state (24 atoms, 120 k-points, spin-polarised): 44 min on 16 vCPUs (Intel Xeon).", "r²SCAN single point with Berry-phase polarisation, 22 runs (24 atoms, 175 k-points, spin-polarised): 31 s to 4.1 min each on 16 vCPUs, summing to 42 min.", "HSE06 single point (24 atoms, 24 k-points, spin-polarised): 56 s on 16 vCPUs (AMD EPYC).", "HSE06 DFPT permittivity and Born charges with their ground state (24 atoms, 24 k-points, further k-points of its own for the field's response, spin-polarised): 12 min on 32 vCPUs (AMD EPYC).", "r²SCAN finite-difference Γ-point phonons with their ground state (24 atoms, 432 k-points, spin-polarised): 4.8 h on 16 vCPUs (AMD EPYC).", "PBEsol+U single point, 4 runs (24 atoms, spin-polarised): from 13 s (16 k-points, light settings) to 33 s (24 k-points) on 4 vCPUs, summing to 90 s.", "PBEsol+U single point (24 atoms, 120 k-points, spin-polarised): 22 s on 16 vCPUs (AMD EPYC).", "PBEsol+U search for the lowest filling of the orbitals, 2 runs (24 atoms, 9 k-points, spin-polarised, light settings): 8 s to 2.5 min each on 4 vCPUs.", "PBEsol+U relaxation (24 atoms, 24 k-points, spin-polarised, 7 steps): 15 s on 16 vCPUs (AMD EPYC).", "PBEsol+U single point with band energies, 3 runs (24 atoms, 120 k-points, spin-polarised): from 20 s (bands at 30 k-points) to 70 s (bands at 66 k-points) on 16 vCPUs, summing to 1.9 min.", "PBEsol+U DFPT Γ-point phonons, permittivity and Born charges with their ground state (24 atoms, 60 k-points, further k-points of its own for the field's response, spin-polarised): 5.1 min on 16 vCPUs (AMD EPYC).", "Together these used 109 vCPU-hours."]}}